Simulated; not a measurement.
{"formula": "Rb3CaMg2Br9", "space_group": "P-3m1", "property": "effective masses", "method": {"name": "r²SCAN+rVV10 without spin–orbit coupling or phonons, as the bare bands' conductivity masses, averaged over each edge's carriers at 300 K", "program": "The DFT code and BoltzTraP2 26.3.1", "known_error": "In our tests against HSE06 with spin–orbit coupling, r²SCAN's mean masses were 8% off for the electrons of 12 semiconductors and 13% off for the holes of nine, which were mostly too light."}, "notes": ["A carrier's mass is the harmonic mean over directions.", "The distance to the next band is the least at one k-point, among the states within 0.1 eV of the edge.", "Spin–orbit coupling splits a degenerate valence top, and can make the holes' density-of-states mass lighter.", "The remaining notes are on the crystal's structure and ground state.", "The gap of a halide in r²SCAN+rVV10 is typically 25 to 35% too narrow, by our tests."], "values": {"electron_mass_mₑ": 0.34, "electron_masses_by_direction_mₑ": {"in the ab plane": 0.33, "along c": 0.38}, "electron_density_of_states_mass_mₑ": 0.33, "effective_density_of_conduction_states_at_300_K_per_cm3": 4.8e+18, "conduction_bottom_at": "Γ", "distance_to_the_next_conduction_band_eV": 0.7, "hole_mass_mₑ": 1.6, "hole_masses_by_direction_mₑ": {"in the ab plane": 1.6, "along c": 1.6}, "hole_density_of_states_mass_mₑ": 6.2, "effective_density_of_valence_states_at_300_K_per_cm3": 3.9e+20, "valence_top_at": "A", "distance_to_the_next_valence_band_eV": 0.0}, "structure": {"cell": {"a": 7.629, "c": 9.369}, "sites": [["Rb", "1a", 0, 0, 0], ["Rb", "2d", "1/3", "2/3", 0.3289], ["Ca", "1b", 0, 0, 0.5], ["Mg", "2d", "1/3", "2/3", 0.8401], ["Br", "3e", 0.5, 0, 0], ["Br", "6i", 0.172, 0.828, 0.6756]], "relaxed_in": "r²SCAN+rVV10", "starting_structure": "a calculated one from the Alexandria database"}, "ground_state": {"method": "r²SCAN+rVV10", "program": "dft", "energy_above_hull_meV_per_atom": 26, "magnetic_order": "none"}, "notes_on_the_results": {"notes": ["Three bands meet at the valence top, to within 5 meV."]}, "run_times": {"this_property": ["r²SCAN+rVV10 single point with band energies, 6 runs (15 atoms, 18 k-points): from 8 s (bands at 24 k-points) to 21 s (bands at 320 k-points) on 16 vCPUs (Intel Xeon), summing to 1.7 min.", "BoltzTraP2, band interpolation and Boltzmann transport (15 atoms, 10 bands, 497 irreducible k-points): 15 s on 4 vCPUs (AMD EPYC).", "Together these used 28 vCPU-minutes."]}}